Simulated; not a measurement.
{"material": "HfO2 with Gd on 3.12% of the cation sites and F on 1.56% of the anion sites, stress-free", "series": ["Fluorite oxides with 1 Gd on cation sites and 1 F on anion sites, in a cell of 32 formula units, stress-free: the host changes", "HfO2 with 1 X on cation sites and 1 F on anion sites, in a cell of 32 formula units, stress-free: the element X changes", "HfO2 with n Gd on cation sites and n F on anion sites, in a cell of 32 formula units, stress-free: the number n changes"], "method": "Plane-wave PAW DFT in our DFT code, with static nuclei, in a neutral periodic cell of 32 formula units, Hf31GdO63F. Structures were searched with the learned potential PET-MAD, which also proposed the steps, and relaxed on r²SCAN+rVV10's forces at the k-point (¼, ¼, ¼). Values in r²SCAN, PBEsol and LDA are each relaxed again in that functional, on its own lattice, and HSE06's are single points on the r²SCAN+rVV10 structures. Energies, gaps and charges are taken on four k-points that include Γ, after a search for lower electronic states, which also tries spin in the main method, and in the others if the gap is narrow. A gap is between the last filled and the first empty level there, a defect's included. The smooth cutoff is centred at 570 eV, or 510 eV in HSE06. The cell's edges are free and its angles held. The polar phase's long axis is a, its polar and spacer layers alternate along b, and its polar axis is c. Space groups are those of the pure oxides. The starting state was tested for a plateau by relaxing its atoms further, towards 0.001 eV/Å, and then its cell if they moved, and any fall of over 0.5 meV per formula unit was kept. The reversed states and any minimum on a route weren't tested so. The cations are in one fixed quasi-random arrangement. The 4f shell of Gd is held in the core. Coordinations are Hoppe's effective ones, with their weighted bond lengths. The dopants' and vacancies' sites aren't searched again in the reversed state, so it can differ in energy. Uniform reversal is a climbing elastic band on which the rows of anions along c are held in step, as is the ions' net shift along a and b. The atoms are otherwise free. A barrier is its top over the starting state. That top wasn't tested for a second unstable direction, so a lower way may lie beside it. The polarisation is half the charge that a reversal moves along c, by Berry phases. Those phases, and the images' and the reversed state's energies, are at (¼, ¼, ¼). The steepest slope is the field along c at which the band's own path would run downhill throughout. Nothing is relaxed in a field, so it only estimates the intrinsic coercive field. Real films switch by nuclei and moving walls, at lower fields. The free path holds no atoms, and its barrier depends on the cell's size. It was searched with PET-MAD, on which its way between the saddles rests. The other methods have only the saddle that is highest in the main one.", "known_errors": ["The checks against measurements give mean differences, for r²SCAN+rVV10 unless another method is named. Our marks were set beforehand. A value's is in brackets, and changes between compositions or stresses have to be within 50% of their size, with 80% going the right way.", "The polarisation by the tetragonal route, against spontaneous ones inferred from Y-doped HfO2 films: 12% off on 3 values (mark 20%). This met our marks.", "That polarisation, against √3 times the remanent one of (111) HfO2 films with Ce, Y or Zr: 2.1 times as large on 5 values (mark 20%); the changes are 46% off; 2 of 2 go the right way. This missed our marks. A remanent value counts only the part of a film that is polar and switches.", "The steepest slope of a uniform reversal's energy against its polarisation, on the route where it's least, against the coercive fields along c of (111) HfO2 films with Ce, Y or Zr: 7.7 times as large on 5 values (mark 50%). This missed our marks. Films switch by nuclei and moving walls.", "Barriers have no measured values. Other dopants weren't checked, nor the effects of vacancies or strain.", "VASP's r²SCAN+rVV10 differs by 4% on 22 barriers (of 74 meV per formula unit on average).", "In undoped crystals, on 24 barriers (of 106 meV per formula unit on average), the differences from the RPA are 5% for r²SCAN+rVV10, 7% for r²SCAN, 5% for PBEsol, 9% for LDA and 12% for HSE06.", "The free path is searched twice, the second time harder, and the lower sound one is kept. ", "Our DFT code warns that the Berry phases' mesh is coarse, but 2×2×4 k-points changed 15 polarisations by 0.3% at most.", "Another quasi-random arrangement of the dopants changed 48 uniform barriers by 11% on average, and 37 meV per formula unit at most."], "starting_state": {"r²SCAN+rVV10": {"a_b_c_A": [5.242, 5.031, 5.059], "volume_per_cation_site_A3": 33.36, "by_element": {"Gd": {"coordination": 6.9, "bond_A": 2.273, "bader_charge_e": 2.22}, "Hf": {"coordination": 6.8, "bond_A": 2.132, "bader_charge_e": 2.73}, "O": {"coordination": 3.4, "bond_A": 2.133, "bader_charge_e": -1.37}, "F": {"coordination": 3.0, "bond_A": 2.197, "bader_charge_e": -0.82}}, "mean_anion_shifts_from_fluorite_A": {"tetragonal_along_a": 0.352, "polar_along_c": 0.285, "antipolar_along_c": 0.285}}, "gap_eV": {"r²SCAN+rVV10": 4.94, "HSE06": 6.11}}, "uniform_reversal": {"by the tetragonal structure": {"motion": "The threefold oxygens go back through their fluorite sites, and the same layers end polar.", "barrier_meV_per_formula_unit": {"r²SCAN+rVV10": 82.2, "r²SCAN": 81.6, "PBEsol": 76.3, "LDA": 74.5, "HSE06": 76.7}, "polarisation_uC_per_cm2": {"r²SCAN+rVV10": 52.2, "r²SCAN": 50.2, "PBEsol": 52.4, "LDA": 54.8}, "steepest_slope_as_a_field_there_and_back_MV_per_cm": {"r²SCAN+rVV10": [18.6, 18.6], "r²SCAN": [18.3, 17.9], "PBEsol": [18.0, 17.2], "LDA": [17.6, 17.7]}, "reversed_state's_energy_meV_per_formula_unit": {"r²SCAN+rVV10": 2.7, "r²SCAN": 2.6, "PBEsol": 2.5, "LDA": 2.8}, "r²SCAN+rVV10": {"band": "It began as a straight one by the undistorted tetragonal structure, since a band by way of the relaxed tetragonal minimum was higher.", "anions'_mean_travel_against_the_cations_A": 0.569, "effective_charge_of_an_anion_over_that_travel_e": -1.91, "images": {"charge_switched_uC_per_cm2": [0.0, 6.7, 13.2, 20.1, 28.0, 36.7, 52.0, 67.6, 76.3, 84.3, 91.1, 97.6, 104.4], "energy_meV_per_formula_unit": [0.0, 8.9, 30.8, 56.8, 75.9, 81.7, 79.6, 82.2, 77.4, 59.4, 34.0, 11.8, 2.7], "largest_force_left_eV_per_A": 0.07}}, "top": {"r²SCAN+rVV10": {"a_b_c_A": [5.204, 5.064, 5.066], "volume_per_cation_site_A3": 33.38, "by_element": {"Gd": {"coordination": 7.4, "bond_A": 2.295, "bader_charge_e": 2.23}, "Hf": {"coordination": 6.4, "bond_A": 2.129, "bader_charge_e": 2.74}, "O": {"coordination": 3.2, "bond_A": 2.132, "bader_charge_e": -1.37}, "F": {"coordination": 2.9, "bond_A": 2.22, "bader_charge_e": -0.82}}, "mean_anion_shifts_from_fluorite_A": {"tetragonal_along_a": 0.282, "polar_along_c": -0.075, "antipolar_along_c": -0.05}}, "gap_eV": {"r²SCAN+rVV10": 5.21, "HSE06": 6.38}}}, "with the layers changing roles": {"motion": "The spacer layers turn polar as the polar ones turn into spacers. Halfway is the Pbcn structure, or the tetragonal one where the antipolar shift vanishes.", "barrier_meV_per_formula_unit": {"r²SCAN+rVV10": 94.9, "r²SCAN": 68.3, "PBEsol": 92.1, "LDA": 136.2, "HSE06": 55.5}, "HSE06_along_the_band": {"about": "The r²SCAN+rVV10 top is image 8, where the start is 0. HSE06 was run on each inner image whose r²SCAN+rVV10 energy over the start is positive and exceeds 80% of HSE06's at that top, and its highest counts as its top. Its own path wasn't relaxed.", "energy_by_image_meV_per_formula_unit": {"2": 32.5, "3": 47.4, "4": 43.4, "5": 21.3, "6": 3.9, "7": 25.0, "8": 51.9, "9": 55.5, "10": 42.4}}, "another_way": "In r²SCAN+rVV10 this band keeps an antipolar shift halfway, as the Pbcn structure does. A second band to the same state, begun by the tetragonal structure, has a barrier of 86.5 meV per formula unit. So this route's other values aren't for the lowest way to that state.", "polarisation_uC_per_cm2": {"r²SCAN+rVV10": 52.7, "r²SCAN": 50.6, "PBEsol": 52.9, "LDA": 55.3}, "steepest_slope_as_a_field_there_and_back_MV_per_cm": {"r²SCAN+rVV10": [17.2, 15.4], "r²SCAN": [16.9, 13.8], "PBEsol": [16.5, 14.7], "LDA": [21.8, 19.8]}, "reversed_state's_energy_meV_per_formula_unit": {"r²SCAN+rVV10": 15.5, "r²SCAN": 15.2, "PBEsol": 15.8, "LDA": 16.5}, "antipolar_shift_near_halfway_A": {"r²SCAN+rVV10": 0.4, "r²SCAN": 0.4, "PBEsol": 0.4, "LDA": 0.38}, "r²SCAN+rVV10": {"anions'_mean_travel_against_the_cations_A": 0.569, "effective_charge_of_an_anion_over_that_travel_e": -1.93, "images": {"charge_switched_uC_per_cm2": [0.0, 9.8, 20.4, 30.3, 38.8, 47.4, 52.8, 58.1, 75.8, 85.3, 95.7, 105.3], "energy_meV_per_formula_unit": [0.0, 16.0, 53.0, 80.6, 89.2, 81.1, 73.5, 83.7, 95.0, 87.0, 62.0, 29.7, 15.5], "largest_force_left_eV_per_A": 0.06}}, "top": {"r²SCAN+rVV10": {"a_b_c_A": [5.51, 5.01, 5.13], "volume_per_cation_site_A3": 35.41, "by_element": {"Gd": {"coordination": 6.4, "bond_A": 2.27, "bader_charge_e": 2.24}, "Hf": {"coordination": 5.8, "bond_A": 2.086, "bader_charge_e": 2.74}, "O": {"coordination": 2.9, "bond_A": 2.089, "bader_charge_e": -1.37}, "F": {"coordination": 2.9, "bond_A": 2.195, "bader_charge_e": -0.81}}, "mean_anion_shifts_from_fluorite_A": {"tetragonal_along_a": 0.477, "polar_along_c": -0.091, "antipolar_along_c": 0.311}}, "gap_eV": {"r²SCAN+rVV10": 5.51, "HSE06": 6.69}}}, "across the cation planes": {"motion": "The threefold oxygens go on through a plane of cations, by the Pbcm structure. That moves charge the opposite way to the other two routes.", "barrier_meV_per_formula_unit": {"r²SCAN+rVV10": 163.1, "r²SCAN": 176.5, "PBEsol": 166.2, "LDA": 163.1, "HSE06": 194.3}, "polarisation_uC_per_cm2": {"r²SCAN+rVV10": 66.9, "r²SCAN": 68.2, "PBEsol": 66.8, "LDA": 66.5}, "steepest_slope_as_a_field_there_and_back_MV_per_cm": {"r²SCAN+rVV10": [17.2, 17.2], "r²SCAN": [18.0, 17.9], "PBEsol": [17.6, 17.6], "LDA": [18.0, 18.0]}, "reversed_state's_energy_meV_per_formula_unit": {"r²SCAN+rVV10": -0.1, "r²SCAN": -0.1, "PBEsol": -0.1, "LDA": -0.1}, "r²SCAN+rVV10": {"anions'_mean_travel_against_the_cations_A": 0.694, "effective_charge_of_an_anion_over_that_travel_e": -2.01, "images": {"charge_switched_uC_per_cm2": [0.0, 7.9, 18.9, 33.4, 49.8, 66.9, 84.0, 100.4, 114.9, 125.9, 133.8], "energy_meV_per_formula_unit": [0.0, 10.5, 44.2, 95.8, 143.6, 163.0, 143.7, 95.8, 44.2, 10.5, -0.1], "largest_force_left_eV_per_A": 0.04}}, "top": {"r²SCAN+rVV10": {"a_b_c_A": [5.272, 4.987, 4.954], "volume_per_cation_site_A3": 32.56, "by_element": {"Gd": {"coordination": 6.8, "bond_A": 2.277, "bader_charge_e": 2.22}, "Hf": {"coordination": 6.1, "bond_A": 2.112, "bader_charge_e": 2.72}, "O": {"coordination": 3.0, "bond_A": 2.101, "bader_charge_e": -1.36}, "F": {"coordination": 2.5, "bond_A": 2.211, "bader_charge_e": -0.82}}, "mean_anion_shifts_from_fluorite_A": {"tetragonal_along_a": 0.369, "polar_along_c": 0.619, "antipolar_along_c": 0.619}}, "gap_eV": {"r²SCAN+rVV10": 4.86, "HSE06": 5.86}}}}, "easiest_uniform_route": {"r²SCAN+rVV10": "by the tetragonal structure", "r²SCAN": "with the layers changing roles", "PBEsol": "by the tetragonal structure", "HSE06": "with the layers changing roles", "note": "r²SCAN+rVV10 counts the second band with the layers changing roles. The other methods have only the first bands."}, "lowest_free_path_found": {"search": "PET-MAD relaxed 14 paths, towards 3 reversed states. The one that was kept, by its r²SCAN+rVV10 top, began as the route across the cation planes, taken by single rows of oxygen. It has 6 high summits in PET-MAD, of which r²SCAN+rVV10 refined 2. No path began from the second, lower band with the layers changing roles, which might have led to a lower one.", "barrier_meV_per_formula_unit": {"r²SCAN+rVV10": 58.4, "r²SCAN": 62.5, "PBEsol": 57.1, "LDA": 57.1}, "PET-MAD": {"deepest_well_on_the_way_under_both_polar_states_meV_per_formula_unit": 12}, "r²SCAN+rVV10": {"barrier_eV_per_cell": 1.87, "barrier_over_the_lowest_uniform_one": 0.71, "rows_of_oxygen_at_the_top": {"under a fifth of the way": 4, "on their way": 4, "over four fifths of the way": 0}}, "top": {"r²SCAN+rVV10": {"a_b_c_A": [5.237, 5.003, 5.057], "volume_per_cation_site_A3": 33.12, "by_element": {"Gd": {"coordination": 6.9, "bond_A": 2.274, "bader_charge_e": 2.22}, "Hf": {"coordination": 6.7, "bond_A": 2.131, "bader_charge_e": 2.73}, "O": {"coordination": 3.4, "bond_A": 2.129, "bader_charge_e": -1.36}, "F": {"coordination": 3.0, "bond_A": 2.218, "bader_charge_e": -0.82}}, "mean_anion_shifts_from_fluorite_A": {"tetragonal_along_a": 0.348, "polar_along_c": 0.462, "antipolar_along_c": 0.465}}, "gap_eV": {"r²SCAN+rVV10": 5.0, "HSE06": 6.15}}}, "changes": {"from": "HfO2, stress-free", "the barrier to uniform reversal by the tetragonal structure, in meV per formula unit": {"r²SCAN+rVV10": -3.4, "r²SCAN": -3.0, "LDA": -4.4, "methods_agree_on_the_sign": "yes"}, "the barrier to uniform reversal with the layers changing roles, in meV per formula unit": {"r²SCAN+rVV10": 2.1, "r²SCAN": 2.8, "PBEsol": 1.8, "LDA": 1.6, "methods_agree_on_the_sign": "too close to tell"}, "the barrier to uniform reversal across the cation planes, in meV per formula unit": {"r²SCAN+rVV10": -4.6, "r²SCAN": -5.5, "PBEsol": -4.3, "LDA": -3.1, "HSE06": -5.8, "methods_agree_on_the_sign": "yes"}, "the barrier on the lowest free path found, in meV per formula unit": {"r²SCAN+rVV10": -2.5, "r²SCAN": -2.9, "PBEsol": -2.9, "LDA": -2.6, "methods_agree_on_the_sign": "yes"}, "the polarisation that reverses by the tetragonal structure, in μC/cm²": {"r²SCAN+rVV10": -1.7, "r²SCAN": -2.0, "PBEsol": -2.0, "LDA": -2.1, "methods_agree_on_the_sign": "yes"}, "the polarisation that reverses across the cation planes, in μC/cm²": {"r²SCAN+rVV10": -1.3, "r²SCAN": -1.1, "PBEsol": -0.9, "LDA": -0.9, "methods_agree_on_the_sign": "yes"}}, "r²SCAN+rVV10_structure_at_the_top_by_the_tetragonal_structure": {"cell_A": [[10.409, 0.0, 0.0], [0.0, 10.127, 0.0], [0.0, 0.0, 10.132]], "fractional_positions": {"Gd": "0.0039 0.0050 0.0259", "Hf": "0.9974 0.9994 0.5227; 0.0037 0.2471 0.2730; 0.0017 0.2494 0.7719; 0.9978 0.5006 0.0234; 0.9974 0.4961 0.5184; 0.0027 0.7477 0.2731; 0.0115 0.7355 0.7645; 0.2535 0.9990 0.2731; 0.2571 0.0067 0.7777; 0.2465 0.2518 0.0222; 0.2441 0.2491 0.5249; 0.2538 0.5030 0.2756; 0.2589 0.5048 0.7777; 0.2468 0.7488 0.0269; 0.2469 0.7539 0.5253; 0.4977 0.0036 0.0264; 0.4921 0.0051 0.5245; 0.5006 0.2484 0.2753; 0.5070 0.2518 0.7751; 0.4957 0.5016 0.0268; 0.4940 0.5038 0.5249; 0.5024 0.7497 0.2759; 0.5097 0.7509 0.7755; 0.7530 0.9997 0.2718; 0.7477 0.0063 0.7650; 0.7459 0.2454 0.0250; 0.7483 0.2502 0.5200; 0.7523 0.4986 0.2740; 0.7545 0.5021 0.7734; 0.7424 0.7416 0.0289; 0.7487 0.7506 0.5204", "O": "0.1522 0.1255 0.1526; 0.0983 0.1245 0.3989; 0.1500 0.1139 0.6429; 0.1137 0.1342 0.8899; 0.0910 0.3635 0.1344; 0.1526 0.3722 0.3878; 0.0929 0.3625 0.6333; 0.1569 0.3775 0.8894; 0.1490 0.6131 0.1435; 0.1003 0.6230 0.3971; 0.1512 0.6194 0.6486; 0.1051 0.6234 0.8982; 0.1088 0.8593 0.1486; 0.1538 0.8747 0.3938; 0.0927 0.8615 0.6344; 0.1591 0.8696 0.8868; 0.3985 0.1318 0.1457; 0.3487 0.1302 0.3959; 0.3988 0.1368 0.6456; 0.3572 0.1332 0.8978; 0.3435 0.3857 0.1373; 0.4041 0.3835 0.3876; 0.3421 0.3880 0.6356; 0.4071 0.3851 0.8868; 0.3980 0.6320 0.1469; 0.3494 0.6318 0.3967; 0.4022 0.6363 0.6461; 0.3555 0.6335 0.8972; 0.3496 0.8849 0.1361; 0.4037 0.8822 0.3885; 0.3430 0.8891 0.6357; 0.4124 0.8868 0.8844; 0.6458 0.1141 0.1445; 0.5989 0.1192 0.3956; 0.6467 0.1281 0.6455; 0.6026 0.1192 0.8950; 0.5920 0.3612 0.1341; 0.6535 0.3653 0.3848; 0.5946 0.3746 0.6381; 0.6584 0.3661 0.8853; 0.6455 0.6134 0.1468; 0.5996 0.6192 0.3957; 0.6526 0.6271 0.6477; 0.6032 0.6187 0.8978; 0.5949 0.8618 0.1350; 0.6537 0.8659 0.3859; 0.5950 0.8770 0.6400; 0.6677 0.8653 0.8860; 0.8877 0.1390 0.1529; 0.8486 0.1217 0.3998; 0.8991 0.1289 0.6446; 0.8501 0.1300 0.8903; 0.8411 0.3882 0.1319; 0.9011 0.3755 0.3884; 0.8439 0.3813 0.6369; 0.9077 0.3858 0.8839; 0.8982 0.6294 0.1466; 0.8496 0.6234 0.3977; 0.9025 0.6246 0.6435; 0.8542 0.6356 0.8940; 0.8447 0.8765 0.1374; 0.9035 0.8760 0.3886; 0.8437 0.8825 0.6360", "F": "0.9097 0.8800 0.8704"}}, "run_times": ["tighter r²SCAN+rVV10 relaxations of the phases in our DFT code, 5 runs (96 atoms): 65 to 283 s each on 8 vCPUs (AMD EPYC, Intel Xeon).", "one route's r²SCAN+rVV10 relaxations and elastic bands in our DFT code, with starts and steps from PET-MAD, 5 runs (96 atoms): 888 to 2,574 s each on 8 vCPUs (Intel Xeon).", "a search for paths with PET-MAD, and its r²SCAN+rVV10 saddles in our DFT code, 2 runs (96 atoms): 1,025 to 1,546 s each on 16 vCPUs (Intel Xeon).", "r²SCAN+rVV10 single points in our DFT code, with a search for lower electronic states and Bader charges (96 atoms): 6,074 s on 8 vCPUs (Intel Xeon).", "the phases, bands and saddle relaxed again in r²SCAN, in our DFT code, with steps from PET-MAD (96 atoms): 2,989 s on 8 vCPUs (Intel Xeon).", "tighter r²SCAN relaxations of the phases in our DFT code (96 atoms): 203 s on 8 vCPUs (AMD EPYC).", "r²SCAN single points in our DFT code, with a search for lower electronic states (96 atoms): 2,064 s on 8 vCPUs (Intel Xeon).", "the phases, bands and saddle relaxed again in PBEsol, in our DFT code, with steps from PET-MAD (96 atoms): 2,288 s on 8 vCPUs (Intel Xeon).", "tighter PBEsol relaxations of the phases in our DFT code (96 atoms): 917 s on 8 vCPUs (Intel Xeon).", "PBEsol single points in our DFT code, with a search for lower electronic states (96 atoms): 605 s on 8 vCPUs (Intel Xeon).", "the phases, bands and saddle relaxed again in LDA, in our DFT code, with steps from PET-MAD (96 atoms): 2,234 s on 8 vCPUs (Intel Xeon).", "tighter LDA relaxations of the phases in our DFT code (96 atoms): 388 s on 8 vCPUs (Intel Xeon).", "LDA single points in our DFT code, with a search for lower electronic states (96 atoms): 675 s on 8 vCPUs (AMD EPYC 9755).", "HSE06 single points in our DFT code, with a search for lower electronic states (96 atoms): 5,640 s on 16 vCPUs (Intel Xeon).", "r²SCAN+rVV10 single points in our DFT code, with a search for lower electronic states and Berry phases (96 atoms): 4,279 s on 8 vCPUs (Intel Xeon).", "r²SCAN single points in our DFT code, with a search for lower electronic states and Berry phases (96 atoms): 2,069 s on 8 vCPUs (AMD EPYC).", "PBEsol single points in our DFT code, with a search for lower electronic states and Berry phases (96 atoms): 1,562 s on 8 vCPUs (AMD EPYC).", "LDA single points in our DFT code, with a search for lower electronic states and Berry phases (96 atoms): 1,827 s on 8 vCPUs (Intel Xeon).", "r²SCAN+rVV10 single points in our DFT code, with a search for lower electronic states (96 atoms): 400 s on 8 vCPUs (AMD EPYC).", "HSE06 single points in our DFT code, with a search for lower electronic states (96 atoms): 92 s on one H100."]}